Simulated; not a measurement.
{"formula": "KNOF2", "space_group": "Pnma", "property": "Seebeck coefficient against doping and temperature", "of": {"carriers": "holes"}, "method": {"name": "Boltzmann equation at a constant relaxation time, on r²SCAN's bands with spin–orbit coupling", "program": "The DFT code and BoltzTraP2 26.3.1", "known_error": "In our only tests with gaps over 1 eV in r²SCAN, on three oxides and TiCoSb, whose gaps reach 2.2 eV, it fell short of all 14 measured coefficients, typically by a third."}, "notes": ["BoltzTraP2 interpolated the bands from 63 k-points that symmetry leaves distinct, and misses further points near the edges by about 2 meV.", "Each mass is that of one parabolic band with as many holes and the same conductivity or Seebeck coefficient.", "The values without an axis are for grains of all orientations side by side.", "While one sign of carrier conducts, the coefficient depends on how the relaxation time changes with energy, and not on its length. The second set of values has scattering in proportion to the density of states, which in doped crystals missed measurements by more, nearly always falling short, and sometimes had the wrong sign.", "Doping only moves the Fermi level in the static crystal's bands, which is crude at 10²¹ per cm³. Phonon drag and polarons are left out, and whether the crystal can be so doped or so heated isn't calculated.", "The remaining notes are on the crystal's structure and ground state.", "The gap in r²SCAN is typically 20 to 30% too narrow, by our tests."], "caution": "Some of these results are doubtful; see the notes after them.", "structure": {"cell": {"a": 6.838, "b": 6.279, "c": 7.309}, "sites": [["K", "4c", 0.1152, 0.25, 0.1172], ["N", "4c", 0.0191, 0.25, 0.7117], ["O", "4c", 0.0485, 0.25, 0.5628], ["F", "8d", 0.1739, 0.0186, 0.8156]], "relaxed_in": "r²SCAN", "starting_structure": "a calculated one from the Materials Project"}, "values": {"net_doping_per_cm3": [1e+18, 1e+19, 1e+20, 1e+21], "seebeck_coefficient_microvolt_per_K": {"300 K": [877, 678, 480, 281], "600 K": [899, 701, 502, 302], "900 K": [907, 709, 510, 310]}, "seebeck_coefficient_with_scattering_by_density_of_states_microvolt_per_K": {"300 K": [904, 706, 508, 312], "600 K": [957, 759, 560, 361], "900 K": [960, 762, 564, 364]}, "seebeck_coefficient_by_axis_microvolt_per_K": {"a": {"300 K": [855, 656, 458, 258], "600 K": [898, 699, 501, 302], "900 K": [913, 716, 517, 318]}, "b": {"300 K": [898, 700, 501, 303], "600 K": [912, 714, 515, 315], "900 K": [917, 719, 520, 320]}, "c": {"300 K": [855, 657, 458, 257], "600 K": [876, 677, 479, 278], "900 K": [885, 686, 488, 287]}}, "conductivity_over_relaxation_time_1e18_per_ohm_m_s": {"300 K": [0.0013, 0.013, 0.13, 1.2], "600 K": [0.00098, 0.0098, 0.098, 0.96], "900 K": [0.00081, 0.0081, 0.081, 0.79]}, "conductivity_over_relaxation_time_by_axis_1e18_per_ohm_m_s": {"a": {"300 K": [0.0004, 0.004, 0.04, 0.38], "600 K": [0.00028, 0.0028, 0.028, 0.27], "900 K": [0.00023, 0.0023, 0.023, 0.23]}, "b": {"300 K": [0.0019, 0.019, 0.19, 1.9], "600 K": [0.0017, 0.017, 0.17, 1.7], "900 K": [0.0015, 0.015, 0.15, 1.5]}, "c": {"300 K": [0.0015, 0.015, 0.15, 1.5], "600 K": [0.00095, 0.0095, 0.095, 0.92], "900 K": [0.00071, 0.0071, 0.071, 0.69]}}, "fermi_level_below_the_valence_band_top_eV": {"300 K": [-0.22, -0.16, -0.1, -0.04], "600 K": [-0.47, -0.35, -0.23, -0.11], "900 K": [-0.73, -0.55, -0.37, -0.19]}, "conductivity_mass_in_electron_masses": {"300 K": [22, 22, 22, 23], "600 K": [29, 29, 29, 29], "900 K": [35, 35, 35, 36]}, "seebeck_mass_in_electron_masses": {"300 K": [19, 19, 19, 19], "600 K": [12, 12, 12, 11], "900 K": [8.2, 8.2, 8.2, 7.9]}, "highest_power_factor_over_relaxation_time_1e10_W_per_m_K2_s": {"300 K": 9.8, "600 K": 8.7, "900 K": 7.6}, "doping_at_that_power_factor_per_cm3": {"300 K": 1e+21, "600 K": 1e+21, "900 K": 1e+21}, "seebeck_coefficient_at_that_power_factor_microvolt_per_K": {"300 K": 281, "600 K": 302, "900 K": 310}, "gap_of_these_bands_eV": 3.76}, "ground_state": {"method": "r²SCAN", "program": "dft", "energy_above_hull_meV_per_atom": 0, "magnetic_order": "none"}, "notes_on_the_results": {"notes": ["The holes are so heavy that they may hop rather than move in bands, which the calculation assumes.", "The bands have a gap of 3.76 eV, against a gap of 3.77 eV without spin–orbit coupling.", "Within 0.3 eV of their top, the valence bands have maxima at the zone-boundary point k = (0, 0.5, 0) (one valley, shared by 2 bands), at the zone-boundary point k = (0.5, 0, 0) (one valley) and at the zone-boundary point k = (0.5, 0.5, 0) (one valley, shared by 2 bands, 0.03 eV lower). Here k is in the reciprocal axes of the conventional cell. Valleys with a barrier of under 15 meV between them count as one.", "The highest power factor is sought among the dopings of 10¹⁷ to 10²¹ per cm³ that give the coefficient the carriers' own sign, and leave the Fermi level within 0.5 eV of the gap. At 300, 600 and 900 K it is still rising at one of those limits.", "The remaining notes are on the crystal's structure and ground state.", "The crystal's relaxation moved far from the starting structure."]}, "run_times": {"this_property": ["r²SCAN+SOC single point with band energies, 2 runs (20 atoms, 36 k-points): 30 s (bands at 35 k-points) and 35 s (bands at 68 k-points) on 16 vCPUs (AMD EPYC).", "BoltzTraP2, band interpolation and Boltzmann transport (20 atoms, 32 bands, 63 irreducible k-points): 7 s on 4 vCPUs (Intel Xeon).", "BoltzTraP2, band interpolation and search for valleys (20 atoms, 32 bands, 63 irreducible k-points): 2 s on 4 vCPUs (Intel Xeon).", "Together these used 18 vCPU-minutes."]}}